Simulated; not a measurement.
{"formula": "RbCoVCl6", "space_group": "C2", "property": "magnetocrystalline anisotropy and orbital moments", "method": {"name": "r²SCAN with spin–orbit coupling, by second variation with a local stand-in for r²SCAN's exchange–correlation kernel in the spins' response", "program": "dft", "known_error": "On insulators with first-row d³ or high-spin d⁵ ions in our tests, it missed the measured anisotropy by up to 0.35 meV per magnetic atom."}, "notes": ["These values belong to the calculated collinear order, which may well not be the real one, and another order would have others.", "The finest k-mesh has 1,440 points, with 139 empty bands and a smearing of 0.1 eV.", "An element's sites are numbered as they come in the structure.", "The remaining notes are on the crystal's structure and ground state.", "The crystal's structure is within 0.1 Å of space group P312.", "In our tests on five chlorides and bromides, the gap in r²SCAN with a U was up to 1.5 eV too narrow.", "r²SCAN+U+rVV10 can choose the wrong magnetic order, or give one to a crystal that really has none.", "With a U, an order of the d orbitals can distort a crystal far more than it really does."], "caution": "Some of these results are doubtful; see the notes after them.", "values": {"anisotropy_constant_MJ_per_m3": null}, "structure": {"cell": {"a": 6.265, "b": 10.844, "c": 7.261, "beta": 90.53}, "sites": [["Rb", "2a", 0, 0, 0], ["Co", "2b", 0, 0.6675, 0.5], ["V", "2b", 0, 0.3326, 0.5], ["Cl", "4c", 0.1226, 0.4977, 0.6937], ["Cl", "4c", 0.1795, 0.1877, 0.691], ["Cl", "4c", 0.187, 0.8189, 0.6886]], "relaxed_in": "r²SCAN+U+rVV10 (U = 2.3 eV on Co and 1 eV on V)", "starting_structure": "a calculated one from the Alexandria database"}, "ground_state": {"method": "r²SCAN+U+rVV10", "program": "dft", "energy_above_hull_meV_per_atom": 32, "magnetic_order": "ferrimagnetic", "kind_of_order_is_decided_in_this_method": false}, "notes_on_the_results": {"notes": ["None of the figures below is given as a value, since r²SCAN loses the gap that the crystal has in its ground state.", "Spin–orbit coupling is added to the collinear state by second variation. In r²SCAN the spin moments within atomic spheres are Co 2.61, V −1.85, Cl3 0.07, Cl2 0.07, Cl1 0.07 μB. This calculation leaves out the U, so its moments and gap differ from the ground state's. The magnetic atoms are taken to be those of Co and V.", "The easiest direction comes out as [0.05 0 1]. Spins along b cost 2.88 meV per magnetic atom more, and along [1 0 −0.03], the hardest, 2.92. The barrier between the first two is K = 3.74 MJ/m³, to within about 0.22 from the k-points and their smearing.", "Orbital moments within atomic spheres, in second variation, with the spins along [0.05 0 1] and then along b, and positive where parallel to the atom's spin: Co 0.360 and 0.104; V −0.171 and −0.040; Cl1 0.001 and 0.002 μB.", "In the calculated order, spins are opposed in all of the Co–V pairs at 3.61 Å and in all at 3.63 Å. The real crystal's pattern can be another.", "The remaining notes are on the crystal's structure and ground state.", "The crystal's relaxation began in space group P312 with 9 atoms in the primitive cell, and didn't keep that symmetry.", "The magnetic order is undecided, since the lowest states are too close to rank with confidence."]}, "run_times": {"this_property": ["r²SCAN single point with force-theorem magnetic anisotropy (9 atoms, 45 k-points, spin-polarised): 2.0 min on 4 vCPUs (Intel Xeon).", "r²SCAN single point with force-theorem magnetic anisotropy, 2 runs (9 atoms, 180 k-points, spin-polarised): 2.8 min and 11 min (1,440-point k-mesh for the non-self-consistent bands) on 16 vCPUs (Intel Xeon).", "pymatgen, Ewald sums of magnetic dipoles: 1 s on 4 vCPUs (Intel Xeon).", "Together these used 3.8 vCPU-hours."]}}